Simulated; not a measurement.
{"formula": "K4Mg3Cl10", "space_group": "I4/mmm", "property": "relaxed structure and formation energy", "method": {"name": "r²SCAN+rVV10", "program": "dft"}, "notes": ["A learned potential took the relaxation's first steps, and DFT finished it. No distortion of lower symmetry was looked for, except any that an order of spins or orbitals brings, so the crystal may be unstable against one.", "The hull is built from a list of measured and predicted phases of these elements, in the same method. Most of those were relaxed by a learned potential and then loosely by DFT, which in a few left the potential's cell as it was.", "A label such as K1 counts that element's sites, in the structure's order.", "The formation energy is relative to bcc K, hcp Mg and Cl₂ molecules.", "Our list of phases has no other structure of this formula, so none was compared.", "The gap of a halide in r²SCAN+rVV10 is typically 25 to 35% too narrow, by our tests."], "structure": {"cell": {"a": 4.926, "c": 35.095}, "sites": [["K", "4e", 0, 0, 0.2992], ["K", "4e", 0, 0, 0.4312], ["Mg", "2a", 0, 0, 0], ["Mg", "4e", 0, 0, 0.1423], ["Cl", "4c", 0, 0.5, 0], ["Cl", "4e", 0, 0, 0.0704], ["Cl", "4e", 0, 0, 0.212], ["Cl", "8g", 0, 0.5, 0.1392]], "relaxed_in": "r²SCAN+rVV10", "before_relaxation": {"source": "a calculated one from the Alexandria database", "space_group": "I4/mmm", "cell": {"a": 5.019, "c": 35.698}, "sites": [["K", "4e", 0, 0, 0.2988], ["K", "4e", 0, 0, 0.4309], ["Mg", "2a", 0, 0, 0], ["Mg", "4e", 0, 0, 0.1422], ["Cl", "4c", 0, 0.5, 0], ["Cl", "4e", 0, 0, 0.0702], ["Cl", "4e", 0, 0, 0.2111], ["Cl", "8g", 0, 0.5, 0.1392]]}}, "values": {"formation_energy_eV_per_atom": -2.275, "energy_above_hull_meV_per_atom": 18, "cohesive_energy_eV_per_atom": 3.58, "band_gap_eV": 5.52, "gap_is_direct": false, "least_direct_gap_eV": 5.93, "density_g_per_cm3": 2.28, "volume_Å3_per_atom": 25.05, "magnetic_order": "none", "dimensions_of_bonding": 3, "is_polar": false, "nearest_neighbours_Å": {"Mg–Cl": 2.45, "K–Cl": 3.06}, "neighbours": {"K1": "9 Cl (1 at 3.06, 4 at 3.28 and 4 at 3.51 Å)", "K2": "12 Cl (4 at 3.45, 4 at 3.48 and 4 at 3.49 Å) [KCl₁₂ cuboctahedron]", "Mg1 and Mg2": "6 Cl at 2.45 to 2.52 Å [MgCl₆ octahedron]", "Cl1, Cl2 and Cl4": "2 Mg at 2.46 to 2.52 Å (175 to 180° apart) and 4 K at 3.28 to 3.49 Å", "Cl3": "1 Mg at 2.45 Å and 5 K (1 at 3.06 and 4 at 3.51 Å)"}, "lowest_mixture_of_other_formulas": [{"formula": "KMgCl3", "space_group": "Pnma", "share_of_atoms": 0.784, "formation_energy_eV_per_atom": -2.292, "structure_is_from": "Alexandria"}, {"formula": "K4MgCl6", "space_group": "R-3c", "share_of_atoms": 0.216, "formation_energy_eV_per_atom": -2.296, "structure_is_from": "Alexandria"}], "energy_above_that_mixture_meV_per_atom": 18}, "notes_on_the_results": {"notes": ["Through its 6 Cl, Mg1 shares corners with 6 Mg (Mg–Cl–Mg 180°). Through its 6 Cl, Mg2 shares corners with 5 Mg (Mg–Cl–Mg 175 to 180°). That count leaves out K.", "The relaxed crystal is itself among the listed phases, one from Alexandria.", "No moments survive from a start with parallel spins.", "The band gap is indirect, from the zone-boundary point k = (0.5, 0.5, 0) to Γ. The least direct gap lies at Γ. Here k is in the reciprocal axes of the conventional cell."], "on_the_method": {"known_error": "On compounds with a large volume per atom in our tests, it missed measured formation enthalpies by 0.06 eV per atom and volumes by 1.7% on average. Its competing phases and elements may have used any of our builds. Put on one zero, their energies agreed within 0.13 meV per atom in nine of ten, but about one magnetic run in fifty ended in another state."}}, "run_times": {"relaxation_and_ground_state": ["The learned potential PET-MAD, first guess at the structure, which DFT may not use (17 atoms): 14 s on 4 vCPUs (AMD EPYC).", "r²SCAN+rVV10 single point, 2 runs (17 atoms): 15 s (128 k-points) and 17 s (25 k-points, spin-polarised) on 4 vCPUs.", "r²SCAN+rVV10 relaxation (17 atoms, 25 k-points, 5 steps): 6 s on 16 vCPUs (AMD EPYC).", "r²SCAN+rVV10 single point with band energies (17 atoms, 25 k-points, bands at 31 k-points): 8 s on 16 vCPUs (AMD EPYC).", "r²SCAN+rVV10 single point with band energies (17 atoms, 25 k-points, bands at 11 k-points): 11 s on 4 vCPUs (Intel Xeon).", "Together these used 7.5 vCPU-minutes."]}}